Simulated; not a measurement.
{"formula": "BaIn2O4", "space_group": "P2_1/c", "property": "relaxed structure and ground state", "method": {"name": "HSE06", "program": "VASP 6.6.1", "in_general": "The crystal is relaxed with density functional theory in VASP, a plane-wave PAW code, using HSE06, a hybrid functional with a quarter of exact exchange at short range, with spin. DFT starts from a learned potential's guess (PET-MAD or PET-OMat) where that lies near the starting structure, and from the starting structure too where the guess goes far. A few collinear magnetic orders are tried wherever a moment survives, and the relaxation keeps the starting symmetry unless such an order lowers it. All this is at 0 K, for perfectly ordered crystals, without zero-point energy, spin–orbit coupling, a Hubbard U or long-range dispersion forces. VASP gives the energies, forces and stresses, and our own optimiser moves the atoms and the cell, with the stress corrected for the finite cutoff."}, "structure": {"cell": {"a": 10.414, "b": 5.843, "c": 14.478, "beta": 110.36}, "sites": [["Ba", "4e", 0.0769, 0.2451, 0.4392], ["Ba", "4e", 0.2451, 0.7422, 0.3101], ["In", "4e", 0.0819, 0.2428, 0.1866], ["In", "4e", 0.2739, 0.7519, 0.5716], ["In", "4e", 0.3783, 0.2476, 0.6945], ["In", "4e", 0.4436, 0.2476, 0.4485], ["O", "4e", 0.0087, 0.021, 0.2694], ["O", "4e", 0.0923, 0.6915, 0.4466], ["O", "4e", 0.1867, 0.0461, 0.6133], ["O", "4e", 0.2162, 0.5102, 0.6563], ["O", "4e", 0.2859, 0.2019, 0.8171], ["O", "4e", 0.3681, 0.5774, 0.9809], ["O", "4e", 0.4182, 0.0504, 0.065], ["O", "4e", 0.4578, 0.5937, 0.1939]], "relaxed_in": "HSE06", "starting_structure": "a calculated one from the Materials Project", "before_relaxation": {"space_group": "P2_1/c", "cell": {"a": 10.577, "b": 5.93, "c": 14.674, "beta": 109.97}, "sites": [["Ba", "4e", 0.0797, 0.2437, 0.4388], ["Ba", "4e", 0.2447, 0.7424, 0.3093], ["In", "4e", 0.0822, 0.2426, 0.1863], ["In", "4e", 0.2733, 0.7492, 0.5704], ["In", "4e", 0.3788, 0.2457, 0.6939], ["In", "4e", 0.4443, 0.2461, 0.4468], ["O", "4e", 0.0093, 0.0172, 0.2682], ["O", "4e", 0.0907, 0.6934, 0.4469], ["O", "4e", 0.1883, 0.0432, 0.6146], ["O", "4e", 0.2167, 0.5073, 0.6556], ["O", "4e", 0.2835, 0.2016, 0.8177], ["O", "4e", 0.3674, 0.5788, 0.9798], ["O", "4e", 0.4186, 0.0523, 0.0652], ["O", "4e", 0.4602, 0.5962, 0.1917]]}}, "values": {"volume_Å3_per_atom": 14.75, "density_g_per_cm3": 6.93, "formation_energy_eV_per_atom": -1.941, "magnetic_order": "none"}, "notes_on_the_results": {"notes": ["Relaxed BaIn₂O₄: space group P2_1/c, 56 atoms in the primitive cell, 14.75 Å³ per atom, 6.93 g/cm³", "Neighbours: Ba1 has 11 O at 2.61 to 3.44 Å [1 more O at 3.59 Å]. Ba2 has 9 O at 2.58 to 3.33 Å [1 more O at 3.52 Å]. In1 and In2 have 6 O at 2.08 to 2.34 Å [InO₆ octahedron, uneven bonds, angles 78 to 103°]. In3 has 6 O at 2.11 to 2.37 Å. In4 has 6 O (5 at 2.06 to 2.33 and 1 at 2.75 Å). O1 has 2 In at 2.08 and 2.09 Å (163° apart) and 4 Ba (3 at 2.65 to 2.84 and 1 at 3.26 Å). O2 has 2 In at 2.14 and 2.16 Å (162° apart) and 4 Ba at 2.61 to 3.24 Å. O3 has 3 In (1 at 2.13, 1 at 2.16 and 1 at 2.26 Å) and 3 Ba (1 at 2.65, 1 at 3.09 and 1 at 3.18 Å). O4 and O6 have 3 In at 2.09 to 2.20 Å and 2 Ba (1 at 2.58 and 1 at 3.21 to 3.44 Å). O5 has 3 In (1 at 2.06, 1 at 2.31 and 1 at 2.32 Å) and 3 Ba (1 at 2.63, 1 at 3.26 and 1 at 3.27 Å). O7 has 4 In at 2.15 to 2.37 Å. O8 has 4 In (3 at 2.11 to 2.29 and 1 at 2.75 Å) and 1 Ba at 3.33 Å. The shortest In–In distance is 3.05 Å, Ba–In 3.42 Å and Ba–Ba 3.98 Å.", "Formation energy: −1.941 eV per atom, from bcc Ba (space group Im-3m), tetragonal In (space group I4/mmm) and O₂ molecules.", "Magnetism: no moments.", "r²SCAN had relaxed the crystal to 14.81 Å³ per atom.", "Band gap (HSE06): no result, since the search for the band edges couldn't be completed."]}, "run_times": {"this_calculation": ["The learned potential PET-MAD, first guess at the structure, which DFT may not use (56 atoms): 16 s on 4 vCPUs (Intel Xeon).", "VASP, r²SCAN single point, 4 runs (56 atoms): from 9.4 min (2 k-points) to 40 min (8 k-points, spin-polarised, light settings) on 16 vCPUs (AMD EPYC), summing to 2.0 h.", "The learned potential PET-OMat, finite-difference Hessian to precondition DFT's relaxation, 2 runs (56 atoms): 21 to 27 s each on 4 vCPUs (AMD EPYC).", "VASP, r²SCAN relaxation (56 atoms, 8 k-points, 6 steps): 2.4 h on 16 vCPUs (Intel Xeon).", "VASP, HSE06 relaxation (56 atoms, 2 k-points, 4 steps): 2.6 h on 32 vCPUs (AMD EPYC).", "VASP, r²SCAN single point with band energies (56 atoms, 12 k-points, bands at 58 k-points): 3.2 h on 16 vCPUs (AMD EPYC).", "Together these used 204 vCPU-hours."]}}